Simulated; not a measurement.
{"formula": "K2CaMgBr6", "space_group": "P2_1/c", "property": "effective masses", "method": {"name": "r²SCAN+rVV10 without spin–orbit coupling or phonons, as the bare bands' conductivity masses, averaged over each edge's carriers at 300 K", "program": "The DFT code and BoltzTraP2 26.3.1", "known_error": "We have no test on bands as narrow as its holes', whose masses depend strongly on the functional, and whose real carriers often hop as small polarons, while in our tests the electrons' masses of 12 semiconductors were 8% off HSE06's."}, "notes": ["A carrier's mass is the harmonic mean over directions.", "The distance to the next band is the least at one k-point, among the states within 0.1 eV of the edge.", "The remaining notes are on the crystal's structure and ground state.", "The gap of a halide in r²SCAN+rVV10 is typically 25 to 35% too narrow, by our tests."], "values": {"electron_mass_mₑ": 0.35, "electron_masses_by_direction_mₑ": {"along b": 0.33, "at 10° from the normal to the ab plane": 0.36, "at 10° from a": 0.37}, "electron_density_of_states_mass_mₑ": 0.34, "effective_density_of_conduction_states_at_300_K_per_cm3": 5.1e+18, "conduction_bottom_at": "Γ", "distance_to_the_next_conduction_band_eV": 0.29, "hole_mass_mₑ": 8.3, "hole_masses_by_direction_mₑ": {"at 27° from the normal to the bc plane": 6.6, "at 8° from [10−1]": 8.5, "along b": 11}, "hole_density_of_states_mass_mₑ": 16, "effective_density_of_valence_states_at_300_K_per_cm3": 1.6e+21, "valence_top_at": "Γ", "distance_to_the_next_valence_band_eV": 0.0}, "structure": {"cell": {"a": 7.342, "b": 7.746, "c": 12.91, "beta": 124.43}, "sites": [["K", "4e", 0.2791, 0.0786, 0.7519], ["Ca", "2a", 0, 0, 0], ["Mg", "2d", 0.5, 0, 0.5], ["Br", "4e", 0.163, 0.018, 0.2597], ["Br", "4e", 0.2476, 0.6873, 0.0475], ["Br", "4e", 0.3659, 0.2054, 0.0481]], "relaxed_in": "r²SCAN+rVV10", "starting_structure": "a calculated one from the Alexandria database"}, "ground_state": {"method": "r²SCAN+rVV10", "program": "dft", "energy_above_hull_meV_per_atom": 17, "magnetic_order": "none"}, "run_times": {"this_property": ["r²SCAN+rVV10 single point with band energies, 6 runs (20 atoms, 18 k-points): from 11 s (bands at 33 k-points) to 53 s (bands at 320 k-points) on 16 vCPUs (Intel Xeon), summing to 3.5 min.", "BoltzTraP2, band interpolation and Boltzmann transport (20 atoms, 16 bands, 561 irreducible k-points): 14 s on 4 vCPUs (AMD EPYC).", "Together these used 58 vCPU-minutes."]}}